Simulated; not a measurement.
{"formula": "PdSeS", "space_group": "P2_12_12_1", "property": "spin–orbit splittings at the band edges", "method": {"name": "r²SCAN with spin–orbit coupling", "program": "dft", "known_error": "In our tests on 11 semiconductors with no atom heavier than tellurium, r²SCAN's split-off energies were typically 5% under the measured ones (in Carrier and Wei, arXiv:cond-mat/0403409), while its gaps are usually too narrow, and its spin splittings have had only one test against measurement (Sakano et al., arXiv:1205.3005)."}, "notes": ["The bands, and so the gap, were made self-consistent with spin–orbit coupling, with no atom moved.", "Coordinates of k are in the reciprocal axes of the conventional cell."], "caution": "Some of these results are doubtful; see the notes after them.", "values": {"r²SCAN_gap_without_the_coupling_eV": 0.13, "r²SCAN_gap_with_the_coupling_eV": 0.13, "valence_top_at": "Γ", "conduction_bottom_at": "near k = (0.38, 0.45, 0)", "valence_spin_splitting_meV": 0, "valence_spin_splitting_coefficient_α_eV_Å": 0.07, "conduction_spin_splitting_meV": 9}, "measured": ["Measured on PdSSe (PdS2 type): band gap 0.65 eV.", "Measured on PdSeS (alloy, Pbca): band gap 0.65 eV."], "structure": {"cell": {"a": 5.621, "b": 5.73, "c": 7.647}, "sites": [["Pd", "4a", 0.0207, 0.0075, 0.4997], ["Se", "4a", 0.1239, 0.6139, 0.4061], ["S", "4a", 0.0933, 0.8838, 0.9177]], "relaxed_in": "r²SCAN+rVV10", "starting_structure": "a calculated one from the Materials Project"}, "ground_state": {"method": "r²SCAN+rVV10", "program": "dft", "energy_above_hull_meV_per_atom": 14, "magnetic_order": "none"}, "notes_on_the_results": {"notes": ["r²SCAN's gap with the coupling, 0.13 eV, is well under HSE06's with spin–orbit coupling, 0.81, which can make the spin splittings many times too large.", "Without the coupling, neither edge is a threefold level that lies clear of the other bands, so no split-off energy is given.", "Spins at the valence edge: the band's two branches lie within 1 meV of each other. Near Γ they part by 2αk, with a linear coefficient α of 0.07 eV Å along [1 0 0], 0.05 along [0 1 0], and next to nothing at right angles to both. The spins turn the opposite way to k as k goes round the point, in Dresselhaus's pattern. Their component along any one axis makes up at most 63% of their squared length, with each direction of k weighted by its splitting squared. Rashba's pattern makes up 0% of the spins' squared length, with the same weights.", "Spins at the conduction edge: the band's two branches lie 9.0 meV apart. The edge lies 0.151 Å⁻¹ from the zone-boundary point k = (0.5, 0.5, 0), where time reversal makes them meet, and 163 meV lower than the band there. That is more than the splitting, so the edge has been moved by something else, and no linear coefficient describes it.", "The remaining notes are on the crystal's structure and ground state.", "In r²SCAN+rVV10, a gap as narrow as this crystal's is often half the real one, or less."]}, "run_times": {"this_property": ["r²SCAN single point, 2 runs (12 atoms): 15 s (36 k-points) and 26 s (150 k-points) on 4 vCPUs (AMD EPYC).", "r²SCAN single point with band energies (12 atoms, 96 k-points, bands at 117 k-points): 22 s on 16 vCPUs (AMD EPYC).", "r²SCAN single point with band energies (12 atoms, 96 k-points, bands at 22 k-points): 27 s on 4 vCPUs (AMD EPYC).", "r²SCAN+SOC single point with band energies (12 atoms, 72 k-points, with a search for the band edges over many further k-points): 55 s on 16 vCPUs (AMD EPYC).", "Together these used 25 vCPU-minutes."]}}